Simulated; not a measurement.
{"formula": "TlMnSn2Cl8", "space_group": "P-1", "property": "relaxed structure and formation energy", "method": {"name": "r²SCAN+U+rVV10 (U = 1.7 eV on Mn)", "program": "our DFT code", "known_error": "On oxides and halides with a U in our tests, it missed measured formation enthalpies by 0.03 eV per atom and volumes by 2% on average. Its competing phases and elements may have used any of our builds. Put on one zero, their energies agreed within 0.13 meV per atom in nine of ten, but about one magnetic run in fifty ended in another state."}, "notes": ["A learned potential took the relaxation's first steps, and DFT finished it. No distortion of lower symmetry was looked for, except any that an order of spins or orbitals brings, so the crystal may be unstable against one.", "The values with spin–orbit coupling rest on a further run, with no atom moved and the spins started along c. All the others leave it out. In our tests on six compounds, our DFT code and VASP differed by 0.01 eV per atom on average in the coupling's effect on the formation energy.", "The hull is built from a list of measured and predicted phases of these elements, in the same method. Most of those were relaxed by a learned potential and then loosely by DFT, which in a few left the potential's cell as it was.", "The energies of the metals with a U, and of O₂, F₂ and Cl₂, each have a shift that is fitted to measured formation enthalpies.", "A label such as Cl1 counts that element's sites, in the structure's order.", "The formation energy is relative to hcp Tl, Mn's fitted energy, grey Sn and Cl₂'s fitted energy.", "Our list of phases has no other structure of this formula, so none was compared.", "In our tests on five chlorides and bromides, the gap in r²SCAN with a U was up to 1.5 eV too narrow.", "r²SCAN+U+rVV10 can choose the wrong magnetic order, or give one to a crystal that really has none."], "caution": "Some of these results are doubtful; see the notes after them.", "structure": {"cell": {"a": 6.442, "b": 6.36, "c": 8.292, "alpha": 85.69, "beta": 71.48, "gamma": 85.21}, "sites": [["Tl", "1a", 0, 0, 0], ["Mn", "1b", 0, 0, 0.5], ["Sn", "2i", 0.391, 0.4482, 0.265], ["Cl", "2i", 0.0852, 0.276, 0.6239], ["Cl", "2i", 0.2087, 0.7752, 0.6265], ["Cl", "2i", 0.2434, 0.5293, 0.0032], ["Cl", "2i", 0.3554, 0.0588, 0.2226]], "relaxed_in": "r²SCAN+U+rVV10 (U = 1.7 eV on Mn)", "before_relaxation": {"source": "a calculated one from the Alexandria database", "space_group": "P-1", "cell": {"a": 6.474, "b": 7.168, "c": 8.517, "alpha": 79.19, "beta": 73.32, "gamma": 85.83}, "sites": [["Tl", "1a", 0, 0, 0], ["Mn", "1b", 0, 0, 0.5], ["Sn", "2i", 0.4437, 0.3949, 0.2568], ["Cl", "2i", 0.1442, 0.206, 0.6111], ["Cl", "2i", 0.194, 0.75, 0.6056], ["Cl", "2i", 0.2402, 0.5852, 0.0254], ["Cl", "2i", 0.3399, 0.0755, 0.2148]]}}, "values": {"formation_energy_eV_per_atom": -1.179, "energy_above_hull_meV_per_atom": 122, "band_gap_eV": 0.67, "gap_is_direct": false, "least_direct_gap_eV": 0.77, "density_g_per_cm3": 4.04, "volume_Å3_per_atom": 26.71, "magnetic_order": "ferromagnetic", "kind_of_order_is_decided_in_this_method": false, "net_moment_μB_per_formula_unit": 4.0, "formation_energy_with_spin_orbit_eV_per_atom": -1.157, "band_gap_with_spin_orbit_eV": 0.67, "dimensions_of_bonding": 3, "is_polar": false, "nearest_neighbours_Å": {"Mn–Cl": 2.29, "Sn–Cl": 2.57, "Tl–Cl": 3.26}, "neighbours": {"Tl": "10 Cl (8 at 3.26 to 3.42 and 2 at 3.84 Å) [2 more Cl at 3.97 Å]", "Mn": "6 Cl (2 at 2.29, 2 at 2.30 and 2 at 2.71 Å) [MnCl₆ octahedron, uneven bonds]", "Sn": "6 Cl (3 at 2.57 to 2.68 and 3 at 3.18 to 3.30 Å) [1 more Cl at 3.60 Å]", "Cl1": "1 Mn at 2.29 Å, 2 Sn at 3.18 and 3.30 Å and 1 Tl at 3.37 Å", "Cl2": "1 Mn at 2.30 Å, 1 Sn at 3.19 Å and 1 Tl at 3.34 Å", "Cl3": "2 Sn at 2.64 and 2.68 Å (104° apart) and 2 Tl at 3.26 and 3.84 Å", "Cl4": "1 Sn at 2.57 Å, 1 Mn at 2.71 Å (Sn–Cl–Mn 97°) and 1 Tl at 3.42 Å"}, "shortest_distances_of_other_pairs_Å": {"Mn–Sn": 3.94}, "lowest_mixture_of_other_formulas": [{"formula": "SnCl2", "space_group": "Pnma", "share_of_atoms": 0.375, "formation_energy_eV_per_atom": -1.144, "structure_is_from": "the Materials Project"}, {"formula": "Tl2SnCl6", "space_group": "Fm-3m", "share_of_atoms": 0.375, "formation_energy_eV_per_atom": -1.235, "structure_is_from": "the Materials Project"}, {"formula": "MnCl2", "space_group": "R-3m", "share_of_atoms": 0.25, "formation_energy_eV_per_atom": -1.635, "structure_is_from": "the Materials Project"}], "energy_above_that_mixture_meV_per_atom": 122}, "notes_on_the_results": {"notes": ["Another state ties with parallel spins, which are shown by convention.", "The crystal's relaxation moved far from the starting structure.", "Through its 10 Cl, Tl shares faces with 2 Mn, edges with 2 Tl and 6 Sn, and corners with 4 Sn. Through its 6 Cl, Mn shares faces with 2 Tl, edges with 2 Sn, and corners with 4 Sn. Through its 6 Cl, Sn shares edges with 3 Tl, 1 Mn and 2 Sn, and corners with 2 Tl and 2 Mn.", "The magnetic order is undecided, since the lowest states are too close to rank with confidence.", "The gap depends on the order: in r²SCAN+U+rVV10 and on the same k-points, another state, with opposed spins and no net moment, has a gap that is 0.06 eV wider.", "Occupations of the d shells' natural orbitals, out of 1 for each spin, with U = 1.7 eV on Mn: Mn, majority 1.00 × 3, 0.99, 0.63 and minority 0.26, 0.12, 0.08, 0.05 × 2.", "The electrons with a U may settle in several states, and this is the lowest that a search found in this cell.", "The band gap is indirect, from the zone-boundary point k = (0, 0.5, 0.5) to the zone-boundary point k = (0.5, 0.5, 0.5). Both edges of the gap belong to the majority spin. The least direct gap within one spin lies at a point near k = (0.23, 0.49, −0.32). Here k is in the reciprocal axes of the conventional cell."]}, "run_times": {"relaxation_and_ground_state": ["The learned potential PET-OMat, first guess at the structure, which DFT may not use (12 atoms): 10 s on 4 vCPUs (AMD EPYC).", "Our DFT code, r²SCAN+U+rVV10 single point, 22 runs (spin-polarised): from 11 s (12 atoms, 36 k-points) to 31 s (24 atoms, 36 k-points, light settings) on 16 vCPUs (Intel Xeon), summing to 6.8 min.", "Our DFT code, r²SCAN+U+rVV10 single point, 2 runs (12 atoms, 18 k-points, spin-polarised, light settings): 12 to 16 s each on 4 vCPUs (Intel Xeon).", "Our DFT code, r²SCAN+U+rVV10 search for the lowest filling of the orbitals, 2 runs (12 atoms, spin-polarised, light settings): 31 s (12 k-points) and 41 s (8 k-points) on 4 vCPUs (Intel Xeon).", "Our DFT code, r²SCAN+U+rVV10 relaxation, 4 runs (spin-polarised): from 27 s (12 atoms, 72 k-points, 2 steps) to 60 s (12 atoms, 36 k-points, 15 steps) on 16 vCPUs (Intel Xeon), summing to 2.7 min.", "Our DFT code, r²SCAN+U+rVV10 single point with band energies, 3 runs (12 atoms, spin-polarised): from 16 s (36 k-points, bands at 17 k-points) to 42 s (120 k-points, bands at 237 k-points) on 16 vCPUs (Intel Xeon), summing to 88 s.", "Our DFT code, r²SCAN+U+rVV10+SOC single point with band energies (12 atoms, 36 k-points, bands at 17 k-points): 35 s on 16 vCPUs (Intel Xeon).", "Together these used 3.2 vCPU-hours."]}}